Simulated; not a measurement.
{"material": "amorphous SiO₂/largely crystalline HfO₂ with an oxide layer of 50% Hg and 50% La", "family": "dipole layers between amorphous silica and largely crystalline hafnia", "design": {"dopant": "La", "codopant": "Hg", "share": 50}, "added_cations_1e14_per_cm2": {"Hg": 3.63, "La": 3.63}, "method": "Learned potentials made this structure. NEP89 quenched the two films, and PET-MAD relaxed them, and then, with every mass set to 25 u, melted the middle of the stack at 5000 K, held it at 3200 K for 4.5 ps, cooled it to 1400 K in 9 ps and then to 100 K, and relaxed it. r²SCAN at 500 eV (PAW, Γ point, dipole correction) then relaxed it for up to 12 steps, towards 0.12 eV/Å. Atoms tagged 0 stayed where the potentials put them, and those tagged 2 moved as one body. The undoped stacks' and crystalline oxides' values were calculated beforehand in the DFT code, with the same PAW files. A threshold shift is the vacuum step of a blank, which is the same stack with a layer of HfO₂, less this stack's.", "check_against_measurements": "This method missed its check: for six elements, differences between mean shifts were 0.32 V off, where 0.25 was allowed and predicting no change gives 0.44. That supports a large change's direction, and not its size. The other quantities are unchecked. No measured shift was compared for Hg.", "limits": "There is no silicon channel, gate metal or fixed charge, and the layer was put at the interface by hand. The potentials have no explicit long-range electrostatics. PET-MAD's energies favour large dipoles more than r²SCAN's do, so it probably exaggerates differences between layers. The slab's free faces can set its gap. The melt's height is fixed by an assumed volume for each oxide, which the added thickness mostly repeats.", "note": "This is one small glass. Its step scatters from glass to glass by 0.6 to 1.2 V, depending on the layer, so only the mean of many is a prediction. A state's shares are as the DFT code divides it among the atoms, and another division would give other shares.", "zero_of_the_shifts": "The blank only adds HfO₂ to HfO₂, which should shift nothing, yet its vacuum step lies 0.26 ± 0.05 V from that of the stack with no layer, for an unknown cause. So the zero of these shifts is unsure by about that much, and those from the blank were mostly more negative than the measured ones.", "r2SCAN": {"vacuum_step_hafnia_less_silica_eV": 0.496, "slab_gap_eV": 0.593, "highest_filled_state_shares": {"Si": 0.0, "O": 0.95, "Hf": 0.05, "La": 0.0, "Hg": 0.0}, "lowest_empty_state_shares": {"Si": 0.03, "O": 0.48, "Hf": 0.01, "La": 0.0, "Hg": 0.48}, "threshold_shift_V": -2.022, "largest_force_left_eV_per_angstrom": 0.516, "dopants": {"Hg": {"effective_coordination_number": 2.34, "oxygen_bond_angstrom": 2.09, "share_of_its_oxygens_on_Si": 0.5, "share_of_its_oxygens_on_Hf": 0.7}, "La": {"effective_coordination_number": 5.2, "oxygen_bond_angstrom": 2.405, "share_of_its_oxygens_on_Si": 0.37, "share_of_its_oxygens_on_Hf": 0.68}}, "Si_O_Si_bridges": 41, "oxygens_on_one_Si": 14, "O_O_bonds": 0}, "structure_from_the_learned_potentials": {"cell_angstrom": [10.5, 10.5, 30.0], "elements": "Si Si O O Si O Si O Si Si O O O O O O Si O O Si O O Si O O O O O Si O O O O Si O O Si Si O O Si O Si Si O O Si Si O O O O O O Si O O O O O O O Si O O Si O Si Si O O Si O O O Hf Hf O Hf Hf O Hf Hf O O O O O O Hf O O O O O O O O O Hf Hf O O O Hf Hf O O O Hf O O O O Hf O Hf O O Hf Hf O Hf Hf Hf Hf O O O O O Hf O Hf O O O O O Hf O O O Hf La La O O O Hg O O O O O Hg O La Hg O La Hg", "tags": "101011110001111000100001101100000001100111100011101010011100011000010001112212221112122122111221222121121112122221211122121121211122221121211122111111111111111111", "positions_angstrom": [[0.889, 2.61, 12.692], [3.743, 7.962, 6.534], [9.459, 8.648, 13.774], [6.683, 7.696, 8.429], [10.052, 7.705, 12.546], [1.289, 7.83, 9.843], [6.056, 9.834, 12.567], [2.716, 5.629, 9.615], [7.82, 4.75, 7.587], [2.595, 2.684, 7.864], [5.491, 1.182, 6.7], [3.879, 3.889, 14.946], [6.889, 5.614, 13.315], [8.488, 1.284, 15.565], [4.531, 10.161, 12.979], [7.615, 5.301, 9.106], [2.109, 6.927, 8.844], [10.08, 1.79, 8.7], [4.423, 6.494, 12.762], [6.416, 6.373, 9.314], [4.412, 10.348, 8.662], [3.906, 3.559, 8.183], [4.159, 0.345, 7.126], [6.07, 10.13, 10.929], [6.439, 8.276, 12.846], [9.396, 4.462, 7.424], [7.062, 0.366, 13.358], [4.113, 1.412, 10.743], [6.806, 7.455, 6.817], [1.114, 6.364, 7.712], [6.284, 1.548, 9.197], [2.072, 2.208, 9.3], [2.573, 7.153, 5.682], [4.028, 4.717, 9.304], [5.128, 5.672, 8.651], [0.315, 1.961, 11.266], [10.459, 8.753, 9.781], [6.64, 1.864, 7.631], [7.368, 5.939, 6.562], [2.416, 3.131, 12.171], [4.609, 2.461, 14.545], [9.347, 6.269, 12.67], [9.549, 8.224, 15.334], [9.496, 8.738, 6.889], [3.752, 9.564, 6.234], [1.523, 3.654, 7.19], [7.519, 1.616, 14.313], [0.7, 1.4, 9.808], [4.402, 4.017, 10.721], [0.493, 5.216, 5.494], [6.262, 6.619, 10.871], [6.892, 3.44, 7.354], [0.958, 1.535, 13.855], [9.544, 8.254, 8.45], [1.056, 6.641, 6.12], [9.636, 8.482, 11.134], [0.608, 10.267, 9.751], [3.847, 1.214, 15.193], [3.296, 7.754, 8.098], [2.926, 1.389, 6.973], [8.011, 1.134, 7.234], [8.152, 8.101, 16.149], [3.907, 2.746, 11.626], [10.473, 7.84, 5.937], [5.292, 7.533, 6.202], [9.605, 1.288, 7.206], [10.063, 10.273, 6.824], [5.205, 0.547, 9.926], [0.107, 3.94, 6.486], [7.954, 8.522, 6.347], [10.096, 2.412, 6.098], [6.003, 6.707, 12.5], [5.879, 4.204, 18.355], [8.858, 6.0, 20.143], [1.91, 4.091, 22.689], [8.629, 0.59, 24.071], [1.769, 2.202, 19.158], [4.628, 7.596, 22.495], [3.383, 0.592, 24.08], [6.044, 2.342, 22.97], [6.175, 2.302, 15.106], [3.98, 0.304, 17.021], [7.431, 7.344, 20.394], [9.88, 4.094, 22.485], [6.291, 7.639, 18.796], [9.879, 0.593, 22.488], [4.679, 2.346, 24.447], [4.301, 9.519, 18.859], [4.628, 0.596, 22.493], [0.796, 5.842, 22.97], [8.567, 4.476, 15.785], [5.573, 9.716, 16.357], [8.832, 8.624, 19.812], [9.878, 7.593, 22.485], [1.909, 7.594, 22.69], [0.332, 6.922, 18.288], [9.927, 2.345, 24.445], [7.487, 9.343, 24.494], [7.486, 5.838, 24.499], [2.157, 5.606, 19.134], [6.044, 9.342, 22.972], [3.012, 1.033, 20.172], [0.01, 6.879, 15.426], [2.236, 2.342, 24.506], [1.598, 7.716, 16.607], [4.873, 0.634, 20.145], [3.136, 3.788, 19.623], [2.237, 9.343, 24.505], [0.589, 9.419, 20.904], [3.381, 7.592, 24.082], [7.158, 0.592, 22.679], [4.629, 4.1, 22.495], [1.908, 0.592, 22.692], [2.518, 1.798, 17.362], [0.796, 2.342, 22.974], [2.555, 5.991, 17.249], [8.664, 4.74, 13.77], [6.163, 5.819, 20.939], [9.928, 9.338, 24.445], [8.632, 7.589, 24.071], [9.825, 4.114, 20.316], [7.485, 2.34, 24.494], [5.049, 4.218, 20.168], [6.976, 9.045, 17.456], [0.795, 9.342, 22.973], [4.277, 7.942, 20.037], [7.159, 4.092, 22.68], [0.179, 1.153, 18.402], [8.101, 2.825, 13.389], [5.786, 2.38, 20.823], [7.155, 7.59, 22.687], [3.381, 4.092, 24.081], [9.927, 5.84, 24.442], [8.632, 4.09, 24.07], [7.675, 0.151, 18.326], [5.856, 9.227, 20.894], [4.678, 5.843, 24.457], [0.666, 4.092, 18.791], [2.235, 5.843, 24.501], [0.112, 7.649, 20.23], [0.827, 5.77, 20.863], [2.724, 7.298, 15.019], [4.68, 9.345, 24.451], [6.041, 5.84, 22.978], [0.655, 0.918, 16.04], [2.342, 5.728, 13.294], [2.278, 7.67, 19.751], [0.475, 2.434, 20.87], [8.503, 2.921, 19.521], [9.549, 5.57, 17.19], [0.186, 3.999, 13.17], [0.012, 9.208, 16.196], [4.123, 6.024, 19.584], [5.19, 1.421, 18.294], [2.465, 9.516, 16.756], [3.596, 8.789, 14.026], [4.817, 2.576, 12.936], [9.351, 0.521, 20.101], [4.48, 4.407, 16.842], [1.147, 7.503, 12.631], [7.325, 2.356, 17.522], [7.986, 2.964, 10.806]]}, "structure_after_r2SCAN": {"cell_angstrom": [10.5, 10.5, 30.0], "elements": "Si Si O O Si O Si O Si Si O O O O O O Si O O Si O O Si O O O O O Si O O O O Si O O Si Si O O Si O Si Si O O Si Si O O O O O O Si O O O O O O O Si O O Si O Si Si O O Si O O O Hf Hf O Hf Hf O Hf Hf O O O O O O Hf O O O O O O O O O Hf Hf O O O Hf Hf O O O Hf O O O O Hf O Hf O O Hf Hf O Hf Hf Hf Hf O O O O O Hf O Hf O O O O O Hf O O O Hf La La O O O Hg O O O O O Hg O La Hg O La Hg", "tags": "101011110001111000100001101100000001100111100011101010011100011000010001112212221112122122111221222121121112122221211122121121211122221121211122111111111111111111", "positions_angstrom": [[0.911, 2.629, 12.601], [3.743, 7.962, 6.534], [9.506, 8.73, 13.714], [6.683, 7.696, 8.429], [10.108, 7.777, 12.515], [1.301, 7.85, 9.824], [6.06, 9.772, 12.518], [2.713, 5.613, 9.599], [7.82, 4.75, 7.587], [2.595, 2.684, 7.864], [5.491, 1.182, 6.7], [3.959, 3.973, 14.751], [6.86, 5.515, 13.12], [8.676, 1.456, 15.217], [4.54, 10.175, 12.782], [7.615, 5.301, 9.106], [2.109, 6.927, 8.844], [10.08, 1.79, 8.7], [4.371, 6.466, 12.723], [6.416, 6.373, 9.314], [4.412, 10.348, 8.662], [3.906, 3.559, 8.183], [4.159, 0.345, 7.126], [6.143, 10.137, 10.86], [6.42, 8.232, 12.83], [9.396, 4.462, 7.424], [7.087, 0.348, 13.211], [4.099, 1.422, 10.692], [6.806, 7.455, 6.817], [1.114, 6.364, 7.712], [6.284, 1.548, 9.197], [2.072, 2.208, 9.3], [2.573, 7.153, 5.682], [4.028, 4.717, 9.304], [5.128, 5.672, 8.651], [0.266, 1.971, 11.215], [10.473, 8.765, 9.763], [6.64, 1.864, 7.631], [7.368, 5.939, 6.562], [2.42, 3.179, 12.063], [4.71, 2.56, 14.432], [9.355, 6.352, 12.638], [9.592, 8.214, 15.256], [9.496, 8.738, 6.889], [3.752, 9.564, 6.234], [1.523, 3.654, 7.19], [7.558, 1.626, 14.115], [0.707, 1.394, 9.791], [4.499, 3.989, 10.666], [0.493, 5.216, 5.494], [6.212, 6.677, 10.837], [6.892, 3.44, 7.354], [1.066, 1.577, 13.743], [9.544, 8.254, 8.45], [1.056, 6.641, 6.12], [9.643, 8.532, 11.106], [0.64, 10.271, 9.698], [4.03, 1.282, 15.067], [3.296, 7.754, 8.098], [2.926, 1.389, 6.973], [8.011, 1.134, 7.234], [8.167, 8.052, 16.001], [3.9, 2.774, 11.579], [10.473, 7.84, 5.937], [5.292, 7.533, 6.202], [9.605, 1.288, 7.206], [10.063, 10.273, 6.824], [5.143, 0.488, 9.941], [0.107, 3.94, 6.486], [7.954, 8.522, 6.347], [10.096, 2.412, 6.098], [5.933, 6.67, 12.459], [5.857, 4.324, 18.181], [8.803, 6.135, 20.006], [1.839, 4.244, 22.462], [8.558, 0.742, 23.844], [1.737, 2.337, 18.965], [4.557, 7.748, 22.269], [3.312, 0.745, 23.854], [5.972, 2.494, 22.744], [6.322, 2.443, 14.866], [4.017, 0.384, 16.918], [7.361, 7.487, 20.217], [9.809, 4.247, 22.258], [6.167, 7.782, 18.635], [9.808, 0.745, 22.262], [4.608, 2.498, 24.22], [4.167, 9.683, 18.728], [4.557, 0.748, 22.266], [0.725, 5.995, 22.744], [8.575, 4.551, 15.478], [5.604, 9.738, 16.25], [8.746, 8.701, 19.42], [9.806, 7.746, 22.259], [1.838, 7.746, 22.464], [0.24, 6.913, 18.064], [9.856, 2.497, 24.218], [7.416, 9.496, 24.268], [7.415, 5.99, 24.273], [2.073, 5.686, 18.935], [5.972, 9.495, 22.746], [2.96, 1.202, 20.0], [0.123, 6.918, 15.28], [2.165, 2.495, 24.28], [1.615, 7.838, 16.609], [4.809, 0.776, 20.015], [3.081, 3.907, 19.404], [2.166, 9.495, 24.279], [0.497, 9.529, 20.658], [3.31, 7.745, 23.856], [7.087, 0.744, 22.452], [4.558, 4.252, 22.268], [1.837, 0.745, 22.466], [2.54, 1.886, 17.178], [0.725, 2.494, 22.748], [2.481, 5.948, 17.006], [8.69, 4.772, 13.562], [6.092, 5.979, 20.704], [9.857, 9.491, 24.218], [8.561, 7.741, 23.845], [9.76, 4.247, 20.124], [7.414, 2.492, 24.267], [4.975, 4.361, 19.987], [7.047, 9.093, 17.318], [0.724, 9.494, 22.747], [4.215, 8.069, 19.841], [7.088, 4.245, 22.454], [0.156, 1.288, 18.19], [8.058, 2.739, 12.885], [5.719, 2.536, 20.608], [7.084, 7.742, 22.46], [3.31, 4.244, 23.855], [9.856, 5.992, 24.215], [8.56, 4.242, 23.843], [7.728, 0.291, 18.006], [5.825, 9.378, 20.668], [4.607, 5.995, 24.23], [0.586, 4.201, 18.572], [2.164, 5.995, 24.275], [0.026, 7.764, 19.977], [0.791, 5.915, 20.63], [2.79, 7.466, 15.015], [4.609, 9.497, 24.225], [5.97, 5.992, 22.752], [0.689, 0.922, 15.952], [2.297, 5.806, 13.507], [2.172, 7.826, 19.279], [0.42, 2.569, 20.639], [8.451, 3.04, 19.337], [9.542, 5.558, 16.973], [0.129, 3.984, 13.038], [-0.016, 9.203, 16.179], [4.016, 6.152, 19.426], [5.224, 1.51, 18.14], [2.457, 9.653, 16.566], [3.557, 8.938, 13.95], [4.91, 2.581, 12.796], [9.318, 0.63, 19.888], [4.415, 4.63, 16.716], [1.187, 7.546, 12.563], [7.292, 2.497, 17.393], [7.307, 2.27, 11.049]]}, "run_times": ["melt and quench of 2 cells with the learned potential PET-MAD, 64 runs (162 atoms): 2,483 to 5,645 s each on 4 vCPUs (AMD EPYC, Intel Xeon).", "r²SCAN relaxation, 117 runs (162 atoms): 129 to 1,489 s each on 16 vCPUs (AMD EPYC, Intel Xeon).", "HSE06 single point, 3 runs (162 atoms): 426 to 849 s each on 16 vCPUs (AMD EPYC, Intel Xeon)."]}